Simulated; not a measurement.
{"material": "amorphous Y₂O₃", "defect": "Sr in place of Y", "method": "These results are calculated by density functional theory, in the hybrid HSE06 unless a key names another functional. The film is modelled by 6 periodic cells, with no surface, which were chosen from 12 for a low energy and a wide gap. First the learned potential PET-MAD-S 1.6 quenched them from the melt at about 600 K/ps, with springs to keep hot anions from pairing. r²SCAN then aged each by keeping whichever of over 100 local disturbances lowered it, and r²SCAN+rVV10 relaxed it to zero stress. Plain r²SCAN then relaxed its atoms once more. Each site is a random Y atom of a cell. The film only relaxes about the defect, and isn't melted or annealed with it, so an impurity that was there during growth may be bonded otherwise. Our plane-wave PAW DFT code relaxed each charge at fixed volume and spin, first in r²SCAN (500 eV) from distorted starts and from the neighbouring charges' structures, and then in HSE06 (450 eV) from the best of those, at the k-point (¼, ¼, ¼), with Γ too for the band edges. Spin–orbit coupling and zero-point motion are left out. Charged cells have Kumagai and Oba's correction, and vertical levels that of Gake et al., both in our own code, with the film's dielectric constants from perturbation theory in r²SCAN, at Γ in one to three of its cells.", "known_error": "In our tests, mostly on vacancies, H and main-group guests in oxides and nitrides, a site's thermodynamic level in HSE06 moved by 0.05 eV in VASP at the same structures (root mean square), by 0.2 in a cell four times as large, and by 0.2 with 60% more starts, which moved a mean of six sites by 0.1. Most hardly moved, and a few by 1 eV or more. Those starts moved HSE06's vertical levels by 0.4 eV, and formation energies in both HSE06 and r²SCAN by 0.2, apart from two sites in Si₃N₄. Where we compared them, HSE06's gaps of such cells lay from about 1.5 eV under measured ones (SiO₂ and AlN) to about 1 over (Nb₂O₅), so whether a level near an edge is in a real film's gap isn't settled.", "check_against_measurements": "In HSE06, eleven vertical levels in amorphous oxides were 0.9 eV from measured absorption, photoemission and detrapping energies (root mean square), which misses our bar of 0.6, though an absorption also has the attraction that these leave out. The error in a change was 1.2 eV, against 2.1 for predicting none. HSE06's thermodynamic levels in two silicate glasses failed against redox potentials in melts: under 80% of pairs were in order, and changes were worse than predicting none. A melt compensates each charge and these cells don't, and the errors follow the defect's charge, by about 1 eV for each unit.", "definitions": "A level is the Fermi level at which two relaxed charges are equal in energy, whatever barrier lies between them. A vertical level keeps the atoms of its first charge, and has no attraction between electron and hole. Each method's edges are its own highest filled and lowest empty levels of the same cell with nothing added. They can be tail states, and they and the film's own traps can lie on the miscoordinated atoms that a fast quench leaves. U is the level at which a charge gains an electron less that at which it loses one. It is given only at sites where every carrier is on or beside the defect, and the spin on the Sr changes in both steps with no bond between anions made or broken, so its mean needn't be the difference of the mean levels. A carrier counts as spread if under about half of it lies in a sphere of 15 atoms' volume. So small a cell can't hold a shallow, hydrogen-like state. A state with no unpaired electron is spin-restricted. Each method has its own state of each charge, which is the lowest that it found, except that one with a spread carrier has to be 0.7 eV lower to count, and one with a carrier trapped elsewhere 0.5 eV. Charges that weren't tried can be lower, as the film itself can trap further carriers. A bond is any contact within 0.45 Å of the covalent radii's sum that no third atom bridges at over 80°. Formation energies have the Fermi level at the method's own valence edge, and exchange atoms with fcc Sr and hcp Y. They leave out what the glass itself gained, where undoing the defect shows a gain. If the Sr held all the change, its formal valence would be the charge plus 3. An atom's spin or share is that in its Voronoi cell.", "charges_tried": ["0", "−1"], "site": "5 of 6", "place_angstrom": [1.9, 9.57, 3.72], "bonds_of_the_Y_that_was_there_in_r2scan": "O at 2.17, O at 2.27, O at 2.27, O at 2.28, O at 2.32, O at 2.34 Å", "the_host_cells_atoms_by_number_of_bonds_in_r2scan": {"O": {"3": 5, "4": 52, "5": 5, "6": 1}, "Y": {"5": 7, "6": 26, "7": 9}}, "structure_before_relaxing_made_from_the_r2scan_host": {"lattice_angstrom": [[11.606, -0.071, -0.115], [-0.07, 11.748, 0.019], [-0.113, 0.019, 11.492]], "positions_angstrom": {"O1": [10.02, 11.46, 0.29], "O2": [5.83, 6.68, 4.53], "O3": [5.12, 6.99, 0.14], "O4": [5.86, 2.16, 5.34], "O5": [7.75, 8.79, 0.05], "O6": [5.95, 8.96, 6.65], "O7": [10.16, 11.5, 8.87], "O8": [7.33, 9.49, 8.81], "O9": [3.07, 3.75, 8.38], "O10": [5.1, 6.6, 9.06], "O11": [9.35, 2.87, 2.49], "O12": [8.07, 8.99, 4.51], "O13": [7.64, 5.45, 11.16], "O14": [9.3, 3.18, 8.11], "O15": [1.24, 4.76, 2.59], "O16": [7.51, 0.63, 9.1], "O17": [7.93, 6.79, 2.24], "O18": [1.16, 11.25, 11.47], "O19": [6.03, 9.17, 2.44], "O20": [0.23, 3.73, 6.17], "O21": [3.71, 4.1, 11.32], "O22": [0.75, 6.33, 7.71], "O23": [4.55, 1.02, 8.85], "O24": [3.56, 6.6, 2.32], "O25": [1.36, 7.39, 4.32], "O26": [1.28, 2.33, 0.4], "O27": [5.48, 4.69, 6.63], "O28": [10.47, 6.17, 4.54], "O29": [8.05, 6.95, 6.63], "O30": [3.5, 7.1, 6.79], "O31": [1.9, 6.81, 10.3], "O32": [2.93, 2.12, 5.91], "O33": [4.46, 9.83, 8.83], "O34": [0.55, 2.98, 9.22], "O35": [1.55, 0.53, 8.9], "O36": [5.76, 4.65, 2.21], "O37": [11.71, 2.28, 3.41], "O38": [7.71, 11.38, 6.36], "O39": [3.32, 11.13, 2.91], "O40": [9.93, 2.49, 11.21], "O41": [8.01, 4.54, 4.17], "O42": [1.34, 8.44, 1.75], "O43": [7.36, 2.76, 0.34], "O44": [10.38, 8.77, 10.64], "O45": [3.64, 4.59, 4.29], "O46": [10.52, 8.72, 7.36], "O47": [6.99, 11.58, 0.38], "O48": [9.33, 1.84, 5.33], "O49": [1.23, 9.65, 5.9], "O50": [4.47, 11.13, 6.07], "O51": [4.02, 9.57, 11.51], "O52": [10.23, 5.37, 1.35], "O53": [5.89, 11.7, 3.49], "O54": [3.1, 2.28, 2.96], "O55": [11.45, 0.51, 6.31], "O56": [3.75, 8.88, 4.64], "O57": [10.14, 8.36, 1.98], "O58": [1.7, 9.36, 8.74], "O59": [6.21, 3.4, 9.33], "O60": [-1.37, 5.92, 9.82], "O61": [0.49, 11.15, 2.89], "O62": [3.98, 0.79, 0.1], "O63": [8.89, 11.62, 3.09], "Y64": [11.05, 4.48, 8.16], "Y65": [1.29, 2.04, 7.31], "Y66": [5.9, 6.76, 6.98], "Y67": [10.87, 0.44, 4.15], "Y68": [3.0, 7.7, 0.5], "Y69": [3.5, 4.34, 1.99], "Y70": [5.75, 9.66, 4.62], "Y71": [9.14, 1.1, 7.5], "Y72": [5.92, 11.11, 7.82], "Y73": [2.93, 10.94, 10.0], "Y74": [8.73, 1.19, 1.16], "Y75": [2.66, 2.59, 10.25], "Y76": [5.09, 10.95, 1.5], "Y77": [8.31, 9.07, 6.86], "Y78": [11.31, 3.44, 1.38], "Y79": [1.81, 3.44, 4.46], "Y80": [5.71, 8.55, 10.22], "Y81": [5.97, 1.46, 10.52], "Y82": [8.55, 10.51, 10.28], "Y83": [10.03, 3.69, 4.56], "Y84": [9.22, 7.06, 0.11], "Y85": [4.16, 0.9, 4.5], "Y86": [3.44, 6.72, 4.57], "Y87": [11.41, 0.99, 10.36], "Y88": [11.44, 9.84, 0.88], "Y89": [5.53, 5.09, 10.64], "Y90": [0.03, 6.72, 2.7], "Y91": [8.31, 6.74, 4.47], "Y92": [8.25, 9.46, 2.32], "Y93": [2.88, 5.96, 8.52], "Y94": [5.84, 4.29, 4.56], "Y95": [0.21, 10.6, 7.73], "Y96": [4.86, 2.85, 7.46], "Y97": [8.44, 3.7, 10.05], "Y98": [0.1, 7.53, 6.05], "Y99": [5.78, 7.0, 2.2], "Y100": [7.98, 4.49, 1.81], "Y101": [2.11, 0.73, 1.7], "Y102": [7.55, 0.89, 4.58], "Y103": [3.33, 9.3, 6.91], "Y104": [0.04, 7.68, 9.42], "Sr105": [1.9, 9.57, 3.72]}}, "gap_in_hse06_ev": 5.01, "gap_in_r2scan_ev": 3.98, "levels": [{"charges": "0/−1", "above_valence_edge_in_hse06_ev": 0.54, "below_conduction_edge_in_hse06_ev": 4.47, "above_valence_edge_in_r2scan_ev": 0.19, "notes_on_hse06": ["Here the spin changes on the atoms beside the Sr, and hardly on the Sr itself."]}], "vertical_levels": [{"from_charge": "0", "to_charge": "−1", "above_valence_edge_in_hse06_ev": 2.2, "below_conduction_edge_in_hse06_ev": 2.81}], "states_in_hse06": [{"charge": "0", "unpaired_electrons": 1, "carriers": "on or beside the defect", "lowest_of_the_charges_tried_at_fermi_levels": "below 0.54 eV", "formation_energy_in_r2scan_ev": 4.5, "bonds_of_the_added_Sr": "O at 2.30, O at 2.42, O at 2.43, O at 2.48, O at 2.54, O at 2.55 Å", "atoms_with_most_spin": [{"atom": "O39", "spin": 0.57, "from_the_added_atom_angstrom": 2.5, "bonds": "Y at 2.29, Y at 2.32, Y at 2.35, Sr at 2.54 Å"}, {"atom": "O53", "spin": 0.38, "from_the_added_atom_angstrom": 4.5, "bonds": "Y at 2.25, Y at 2.32, Y at 2.33, Y at 2.37 Å"}], "other_minima": [{"uncorrected_energy_over_this_in_hse06_ev": -0.48, "unpaired_electrons": 1, "carriers": "some trapped elsewhere in the film"}, {"uncorrected_energy_over_this_in_hse06_ev": -0.18, "unpaired_electrons": 1, "carriers": "some trapped elsewhere in the film"}], "unpaired_electrons_tried_in_either_method": [1], "starts": {"HSE06": 3, "r²SCAN": 9}, "largest_force_ev_per_angstrom": 0.007, "relaxed_positions_of_atoms_that_moved_over_0.15_angstrom": {"O9": [3.52, 4.09, 8.74], "O14": [9.43, 3.1, 8.19], "O21": [4.04, 3.75, 11.47], "O23": [4.43, 1.26, 8.95], "O25": [1.34, 7.22, 4.35], "O27": [5.65, 4.73, 6.63], "O32": [2.91, 2.27, 6.03], "O34": [0.79, 2.94, 9.11], "O35": [1.5, 0.4, 8.82], "O37": [11.67, 2.44, 3.5], "O39": [3.58, 11.25, 2.95], "O42": [1.25, 8.34, 1.61], "O49": [1.25, 9.43, 6.11], "O53": [5.73, 11.75, 3.45], "O55": [11.54, 0.31, 6.11], "O58": [1.58, 9.27, 8.94], "O59": [6.42, 3.42, 9.28], "O61": [0.52, 11.36, 2.75], "Y65": [1.2, 1.86, 7.2], "Y75": [2.8, 2.57, 10.19], "Y76": [5.19, 10.9, 1.35], "Y85": [4.12, 1.05, 4.64], "Y89": [5.49, 5.06, 10.49], "Y93": [2.89, 6.11, 8.55], "Y96": [4.97, 2.97, 7.55], "Y97": [8.57, 3.83, 10.08], "Y101": [2.23, 0.77, 1.62]}}, {"charge": "−1", "unpaired_electrons": 0, "lowest_of_the_charges_tried_at_fermi_levels": "above 0.54 eV", "formation_energy_in_r2scan_ev": 4.7, "correction_included_in_hse06_ev": 0.1, "bonds_of_the_added_Sr": "O at 2.33, O at 2.42, O at 2.42, O at 2.49, O at 2.49, O at 2.60 Å", "unpaired_electrons_tried_in_either_method": [0], "starts": {"HSE06": 2, "r²SCAN": 7}, "largest_force_ev_per_angstrom": 0.015, "relaxed_positions_of_atoms_that_moved_over_0.15_angstrom": {"O21": [3.83, 3.96, 11.35], "O25": [1.34, 7.25, 4.36], "O31": [1.91, 6.65, 10.33], "O42": [1.22, 8.3, 1.57], "O49": [1.29, 9.45, 6.15], "O55": [11.52, 0.36, 6.22], "O58": [1.52, 9.28, 9.06], "O60": [-1.39, 5.73, 9.82], "O61": [0.41, 11.31, 2.77], "Y65": [1.28, 1.89, 7.24]}}]}